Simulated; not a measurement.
{"formula": "MgZr2Au2", "space_group": "P4/mbm", "property": "Bader charges", "method": {"name": "r²SCAN, with Bader's analysis of the density", "program": "our DFT code", "known_error": "In our tests on over 100 crystals, our DFT code's and VASP's mean charges of an element differed by 0.01 e in the median, and by about 0.3 e at most, in perchlorates, where our DFT code's match a calculation with all the electrons."}, "notes": ["A Bader charge is not an oxidation state: in a salt it's usually smaller, and in an alloy it also counts how the atoms share the space.", "Our own script averages the atoms' charges, and gives any maximum of the density on a bond between two like atoms of a non-metal or metalloid to those atoms.", "Electrons between the atoms, as in an electride, count as an atom's unless the density has a maximum there.", "The values leave out spin–orbit coupling."], "structure": {"cell": {"a": 7.565, "c": 3.589}, "sites": [["Mg", "2a", 0, 0, 0], ["Zr", "4h", 0.1699, 0.6699, 0.5], ["Au", "4g", 0.3684, 0.8684, 0]], "relaxed_in": "r²SCAN", "starting_structure": "a calculated one from the Alexandria database"}, "values": {"mean_charges_e": {"Mg": 1.39, "Zr": 1.58, "Au": -2.28}, "mean_basin_volumes_Å3": {"Mg": 8.2, "Zr": 16.1, "Au": 31.1}}, "ground_state": {"method": "r²SCAN", "program": "our DFT code", "energy_above_hull_meV_per_atom": 17, "magnetic_order": "none"}, "run_times": {"this_property": ["Our DFT code, r²SCAN single point with Bader charges (10 atoms, 448 k-points): 27 s on 4 vCPUs (AMD EPYC)."]}}